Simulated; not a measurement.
{"formula": "Y2MgHfO6", "space_group": "P2_1/c", "property": "surface energy and band edges", "of": {"face": "(1 0 -1)", "termination": "2 O, with O at 0.35 Å beneath it as cut"}, "method": {"name": "r²SCAN on a slab, with HSE06 for the band edges that are marked so", "program": "dft", "known_error": "In our tests on ten faces, ionisation energies were on average 0.4 eV off in HSE06 and 0.8 in r²SCAN, and up to 1.1 and 1.7 too low (MgO), and seven faces' affinities 0.3 and 0.4 eV off on average, and up to 0.9 and 1.2; the surface energy is untested."}, "notes": ["The band edges are the crystal's own, and leave out the face's states in the gap.", "The cut breaks 13.4 Y–O (2.23 to 2.54 Å), 4.5 Hf–O (2.06 Å) and 4.5 Mg–O (2.08 Å) bonds per nm², for the two new faces together.", "The slab is bare and stoichiometric. A learned potential (PET-OMat) chose its cut and starting positions, from which r²SCAN relaxed it, with its middle held. A reconstruction may have been missed.", "The values leave out spin–orbit coupling.", "The remaining notes are on the crystal's structure and ground state.", "The gap in r²SCAN is typically 20 to 30% too narrow, by our tests."], "values": {"surface_energy_J_per_m2": 1.64, "ionisation_energy_eV": 6.31, "electron_affinity_eV": 0.99, "ionisation_energy_hse06_eV": 6.99, "electron_affinity_hse06_eV": 0.57, "gap_at_face_eV": 3.98, "filled_surface_states_above_valence_top_eV": 0.41, "empty_surface_states_below_conduction_bottom_eV": 0.94, "tensile_surface_stress_averaged_over_directions_N_per_m": 2.1, "outer_atoms_move_out_from_slab_middle_A": {"O": -0.22}}, "structure": {"cell": {"a": 5.397, "b": 5.677, "c": 9.487, "beta": 123.67}, "sites": [["Y", "4e", 0.225, 0.0629, 0.7466], ["Mg", "2a", 0, 0, 0], ["Hf", "2d", 0.5, 0, 0.5], ["O", "4e", 0.1295, 0.1941, 0.4373], ["O", "4e", 0.2372, 0.6985, 0.4295], ["O", "4e", 0.3808, 0.0547, 0.2526]], "relaxed_in": "r²SCAN", "starting_structure": "a guess, made by putting other elements into a known structure and scaling its cell", "slab": {"atoms": 60, "thickness_A": 16.2, "surface_cell": {"a": 5.68, "b": 7.9, "gamma": 90.0}}}, "ground_state": {"method": "r²SCAN", "program": "dft", "energy_above_hull_meV_per_atom": 37, "magnetic_order": "none"}, "run_times": {"this_property": ["The learned potential PET-OMat, first guess at the structure, which DFT may not use (20 atoms): 14 s on 4 vCPUs (Intel Xeon).", "The learned potential PET-OMat, screening and relaxations of candidate slabs, 3 runs (at most 128 atoms): from 90 s (1 face) to 11 min (16 faces) on 16 vCPUs, summing to 14 min.", "r²SCAN relaxation in a fixed cell, 8 runs (cell with vacuum): from 18 s (40 atoms, 9 k-points, 6 steps) to 4.6 min (120 atoms, 6 k-points, 7 steps) on 16 vCPUs, summing to 8.5 min.", "r²SCAN single point, 9 runs (cell with vacuum): from 15 s (40 atoms, 12 k-points) to 48 s (120 atoms, 6 k-points) on 16 vCPUs, summing to 3.9 min.", "r²SCAN single point, 6 runs: from 27 s (20 atoms, 60 k-points) to 52 s (40 atoms, 6 k-points, cell with vacuum) on 4 vCPUs (Intel Xeon), summing to 4.0 min.", "r²SCAN single point with band energies, 4 runs (cell with vacuum): from 42 s (60 atoms, 12 k-points, bands at 22 k-points) to 4.8 min (60 atoms, 12 k-points, bands at 29 k-points) on 16 vCPUs, summing to 11 min.", "r²SCAN single point with band energies, 2 runs (20 atoms, bands at 1 k-point): 18 s (24 k-points) and 19 s (36 k-points) on 4 vCPUs (Intel Xeon).", "HSE06 single point with band energies (20 atoms, 24 k-points, bands at 2 k-points): 13 s on 16 vCPUs (AMD EPYC).", "HSE06 single point, 4 runs (cell with vacuum): from 55 s to 2.8 min (both of those: 40 atoms, 6 k-points) on 16 vCPUs, summing to 6.8 min.", "Together these used 12 vCPU-hours.", "These runs were for 4 cuts of its faces together."]}}